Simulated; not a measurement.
{"formula": "YMoN3", "space_group": "P2_1/m", "property": "Bader charges", "method": {"name": "r²SCAN, with Bader's analysis of the density", "program": "our DFT code", "known_error": "In our tests on over 100 crystals, our DFT code's and VASP's mean charges of an element differed by 0.01 e in the median, and by about 0.3 e at most, in perchlorates, where our DFT code's match a calculation with all the electrons."}, "notes": ["Sites are numbered by element in the order of the structure's list, and are given only where an element's atoms differ by 0.05 e or more.", "A Bader charge is not an oxidation state: in a salt it's usually smaller, and in an alloy it also counts how the atoms share the space.", "Our own script averages the atoms' charges, and gives any maximum of the density on a bond between two like atoms of a non-metal or metalloid to those atoms.", "The remaining notes are on the crystal's structure and ground state.", "The gap in r²SCAN is typically 20 to 30% too narrow, by our tests."], "structure": {"cell": {"a": 5.565, "b": 3.661, "c": 8.011, "beta": 109.86}, "sites": [["Y", "2e", 0.2186, 0.25, 0.1839], ["Mo", "2e", 0.1603, 0.25, 0.6749], ["N", "2e", 0.0766, 0.25, 0.8789], ["N", "2e", 0.497, 0.25, 0.7317], ["N", "2e", 0.9938, 0.25, 0.3905]], "relaxed_in": "r²SCAN", "starting_structure": "a calculated one from the Alexandria database"}, "values": {"mean_charges_e": {"Y": 2.13, "Mo": 2.31, "N": -1.48}, "charges_of_unlike_sites_e": {"N1": -1.52, "N2": -1.44, "N3": -1.48}, "mean_basin_volumes_Å3": {"Y": 13.8, "Mo": 11.1, "N": 17.3}}, "ground_state": {"method": "r²SCAN", "program": "our DFT code", "energy_above_hull_meV_per_atom": 17, "magnetic_order": "none"}, "notes_on_the_results": {"notes": ["The remaining notes are on the crystal's structure and ground state.", "The crystal lies 17 meV per atom above another structure of this formula, one from the Materials Project in space group C2/c."]}, "run_times": {"this_property": ["Our DFT code, r²SCAN single point with Bader charges (10 atoms, 240 k-points): 16 s on 4 vCPUs (AMD EPYC)."]}}